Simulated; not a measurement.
{"formula": "C9H10Cl2CuN2", "space_group": "P-1", "property": "electric field gradients and quadrupole couplings", "method": {"name": "r²SCAN+rVV10", "program": "dft", "known_error": "In our tests on 74 crystals, none a known magnet or with a U, 83 quadrupole couplings lay typically 10% from the measured ones, but small ones can be far off, and in four salts with nearly degenerate d orbitals Fe's Mössbauer splittings were mostly 1.6 to 3 times too large."}, "notes": ["The gradients are for atoms at rest. Vzz is the tensor's principal value of largest size. A coupling is the size of eQVzz/h, for the isotope's tabulated quadrupole moment Q (Stone, IAEA, INDC(NDS)-0833, 2021). A site's number counts its element's sites in the structure's order.", "The gradients are those of the magnetic state, whose order, uneven filling of the orbitals or slight distortion can give a site a gradient or an asymmetry that the structure's symmetry forbids. Where it makes a site's atoms differ, the largest is given. An NQR line leaves out the hyperfine field of that order, which would split it.", "Our tests had no ²H, and no ¹⁴N in a molecule. Where water or a CH₃, NH₃ or NH₄ group turns, a measured coupling is an average, and can be far smaller.", "The remaining notes are on the crystal's structure and ground state.", "r²SCAN binds monovalent Cu in halides too weakly against divalent Cu and the metal, by 0.3 to 0.5 eV for each Cu atom in our tests against measurement. So it makes the real CuCl, CuBr and CuI unstable, and halides with less Cu too stable.", "Without a U, the gap in r²SCAN+rVV10 of a compound with moments on an open d shell can be several times too narrow.", "r²SCAN+rVV10 can choose the wrong magnetic order, or give one to a crystal that really has none."], "caution": "Some of these results are doubtful; see the notes after them.", "values": {"sites": {"N1": {"Vzz_1e21_V_per_m2": -5.25, "asymmetry": 0.21, "isotope": "14N", "quadrupole_coupling_size_MHz": 2.59, "highest_NQR_line_MHz": 2.08}, "N2": {"Vzz_1e21_V_per_m2": -5.2, "asymmetry": 0.06, "isotope": "14N", "quadrupole_coupling_size_MHz": 2.57, "highest_NQR_line_MHz": 1.97}, "H1": {"Vzz_1e21_V_per_m2": 2.82, "asymmetry": 0.05, "isotope": "2H", "quadrupole_coupling_size_MHz": 0.195, "highest_NQR_line_MHz": 0.149}, "H2": {"Vzz_1e21_V_per_m2": 2.65, "asymmetry": 0.09, "isotope": "2H", "quadrupole_coupling_size_MHz": 0.183, "highest_NQR_line_MHz": 0.141}, "H3": {"Vzz_1e21_V_per_m2": 2.88, "asymmetry": 0.05, "isotope": "2H", "quadrupole_coupling_size_MHz": 0.199, "highest_NQR_line_MHz": 0.152}, "H4": {"Vzz_1e21_V_per_m2": 2.91, "asymmetry": 0.07, "isotope": "2H", "quadrupole_coupling_size_MHz": 0.201, "highest_NQR_line_MHz": 0.154}, "H5": {"Vzz_1e21_V_per_m2": 2.77, "asymmetry": 0.11, "isotope": "2H", "quadrupole_coupling_size_MHz": 0.191, "highest_NQR_line_MHz": 0.149}, "H6": {"Vzz_1e21_V_per_m2": 2.81, "asymmetry": 0.03, "isotope": "2H", "quadrupole_coupling_size_MHz": 0.194, "highest_NQR_line_MHz": 0.147}, "H7": {"Vzz_1e21_V_per_m2": 2.94, "asymmetry": 0.04, "isotope": "2H", "quadrupole_coupling_size_MHz": 0.203, "highest_NQR_line_MHz": 0.155}, "H8": {"Vzz_1e21_V_per_m2": 2.9, "asymmetry": 0.05, "isotope": "2H", "quadrupole_coupling_size_MHz": 0.2, "highest_NQR_line_MHz": 0.153}, "H9": {"Vzz_1e21_V_per_m2": 2.85, "asymmetry": 0.06, "isotope": "2H", "quadrupole_coupling_size_MHz": 0.197, "highest_NQR_line_MHz": 0.151}, "H10": {"Vzz_1e21_V_per_m2": 2.81, "asymmetry": 0.07, "isotope": "2H", "quadrupole_coupling_size_MHz": 0.194, "highest_NQR_line_MHz": 0.149}, "Cu": {"Vzz_1e21_V_per_m2": -11.2, "asymmetry": 0.11, "Vzz_axis": "at 84° to its shortest bond (to N)", "isotope": "63Cu", "quadrupole_coupling_size_MHz": 59.6, "highest_NQR_line_MHz": 29.9}, "C1": {"Vzz_1e21_V_per_m2": 3.43, "asymmetry": 0.45}, "C2": {"Vzz_1e21_V_per_m2": -2.44, "asymmetry": 0.76}, "C3": {"Vzz_1e21_V_per_m2": 3.42, "asymmetry": 0.16}, "C4": {"Vzz_1e21_V_per_m2": 2.92, "asymmetry": 0.65}, "C5": {"Vzz_1e21_V_per_m2": 1.9, "asymmetry": 0.22}, "C6": {"Vzz_1e21_V_per_m2": 2.03, "asymmetry": 0.25}, "C7": {"Vzz_1e21_V_per_m2": 4.24, "asymmetry": 0.11}, "C8": {"Vzz_1e21_V_per_m2": 3.27, "asymmetry": 0.84}, "C9": {"Vzz_1e21_V_per_m2": 3.28, "asymmetry": 0.14}, "Cl1": {"Vzz_1e21_V_per_m2": 13.3, "asymmetry": 0.33, "isotope": "35Cl", "quadrupole_coupling_size_MHz": 26.2, "highest_NQR_line_MHz": 13.3}, "Cl2": {"Vzz_1e21_V_per_m2": 12.7, "asymmetry": 0.3, "isotope": "35Cl", "quadrupole_coupling_size_MHz": 25.1, "highest_NQR_line_MHz": 12.7}}}, "structure": {"cell": {"a": 8.037, "b": 8.083, "c": 8.806, "alpha": 103.85, "beta": 101.65, "gamma": 101.06}, "sites": [["N", "2i", 0.0594, 0.2812, 0.0497], ["N", "2i", 0.2593, 0.7295, 0.1022], ["H", "2i", 0.0808, 0.7311, 0.4173], ["H", "2i", 0.1489, 0.3211, 0.8522], ["H", "2i", 0.1607, 0.3416, 0.3769], ["H", "2i", 0.1516, 0.0506, 0.2011], ["H", "2i", 0.3358, 0.359, 0.0956], ["H", "2i", 0.3939, 0.7844, 0.5596], ["H", "2i", 0.3948, 0.4206, 0.3912], ["H", "2i", 0.3878, 0.1207, 0.2113], ["H", "2i", 0.3793, 0.1974, 0.6004], ["H", "2i", 0.4803, 0.2388, 0.8969], ["Cu", "2i", 0.1646, 0.7423, 0.8817], ["C", "2i", 0.0391, 0.296, 0.9053], ["C", "2i", 0.137, 0.7214, 0.1876], ["C", "2i", 0.1813, 0.7379, 0.3519], ["C", "2i", 0.2316, 0.2991, 0.142], ["C", "2i", 0.2691, 0.3318, 0.3225], ["C", "2i", 0.2653, 0.1556, 0.218], ["C", "2i", 0.3575, 0.7693, 0.4309], ["C", "2i", 0.4275, 0.756, 0.1772], ["C", "2i", 0.4822, 0.7787, 0.3429], ["Cl", "2i", 0.1595, 0.9384, 0.745], ["Cl", "2i", 0.3123, 0.5743, 0.7546]], "relaxed_in": "r²SCAN+rVV10", "starting_structure": "a measured one from the Crystallography Open Database"}, "ground_state": {"method": "r²SCAN+rVV10", "program": "dft", "energy_above_hull_meV_per_atom": 282, "magnetic_order": "antiferromagnetic"}, "notes_on_the_results": {"notes": ["By Löwdin's projections, Cu's d orbitals hold 9.36 electrons, and dxy + dx²−y² − (dxz + dyz)/2 − dz² is −0.50, with z along the axis of Vzz. These counts move charge from anions to cations, so they compare only between sites with like neighbours, and to about 0.03 electron. A positive imbalance makes Vzz more positive, but uneven p orbitals, which aren't counted, often outweigh it.", "Where the asymmetry is near 1, Vzz's sign and axis say little.", "The remaining notes are on the crystal's structure and ground state.", "Its volume ends 10% smaller and its cell's b ends 7% shorter than in the measured structure from which it began. The calculation leaves out thermal and zero-point expansion."]}, "run_times": {"this_property": ["r²SCAN+rVV10 single point with electric field gradients (48 atoms, 96 k-points, spin-polarised): 1.9 min on 16 vCPUs (AMD EPYC).", "r²SCAN+rVV10 single point (48 atoms, 96 k-points, spin-polarised): 3.2 min on 16 vCPUs (AMD EPYC).", "Together these used 81 vCPU-minutes."]}}